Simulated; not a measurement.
{"formula": "KCr(SeO4)2", "space_group": "C2/m", "property": "refractive index and optical absorption", "method": {"name": "r²SCAN by independent particles, moved to HSE06's gap, without excitons, local fields, phonons or spin–orbit coupling", "program": "dft", "known_error": "We have no test on magnets, and in our tests on 54 other crystals with direct gaps over 1.2 eV, it missed the refractive index measured below the gap by 3% on average."}, "notes": ["In a magnet one shift for all transitions is crude, and those within an ion's own shell, which colour many such crystals, are missing.", "The onsets share the error of HSE06's gap. In our tests on 44 magnetic insulators of 3d metals, HSE06 missed the measured gap, mostly an edge of absorption, by 0.7 eV on average, and was usually too wide.", "The remaining notes are on the crystal's structure and ground state.", "r²SCAN can choose the wrong magnetic order, or give one to a crystal that really has none."], "caution": "The crystal's structure or ground state is in some doubt; see the notes after the results.", "structure": {"cell": {"a": 8.261, "b": 5.394, "c": 7.913, "beta": 95.54}, "sites": [["K", "2a", 0, 0, 0], ["Cr", "2c", 0, 0, 0.5], ["Se", "4i", 0.3751, 0, 0.6974], ["O", "4i", 0.2375, 0, 0.5319], ["O", "4i", 0.3109, 0, 0.8834], ["O", "8j", 0.0065, 0.2524, 0.318]], "relaxed_in": "r²SCAN", "starting_structure": "a calculated one, made by putting other elements into a structure from the Materials Project or the Crystallography Open Database and relaxing it with the learned potential PET-OMat"}, "values": {"refractive_index_at_long_wavelengths": 1.72, "electronic_permittivity": 2.96, "refractive_index_at_589_nm": 1.74, "refractive_index_at_589_nm_by_polarisation": {"along a": 1.73, "along b": 1.74, "perpendicular to the ab plane": 1.76}, "birefringence_at_long_wavelengths": 0.025, "birefringence_at_589_nm": 0.024, "abbe_number": 44, "onset_of_direct_absorption_at_1_per_μm_eV": 4.91, "onset_above_band_gap_eV": 0.32, "onset_of_direct_absorption_at_10_per_μm_eV": 6.26, "direct_absorption_at_589_nm_per_μm": 0, "efficiency_of_an_ideal_solar_cell_0.5_μm_thick_by_direct_absorption_percent": 0.0}, "ground_state": {"method": "r²SCAN", "program": "dft", "energy_above_hull_meV_per_atom": 0, "magnetic_order": "antiferromagnetic"}, "notes_on_the_results": {"notes": ["Every transition is moved up by 1.92 eV, which makes the least direct gap 4.64 eV, as in HSE06. The band gap in HSE06 is 4.59 eV, and without phonons nothing is absorbed between the two.", "The transition across r²SCAN's least direct gap is forbidden or nearly so: its Kane energy 2|p|²/m is under 0.01 eV. No transition at that point up to 3.0 eV higher has a mean Kane energy of 1 eV.", "Some polarisation reaches 1 per μm at 4.87 eV, and at 6.07 eV all of them do, a spread of 1.19 eV. The first polarisation lies at 38° from b and the last nearly perpendicular to the ab plane, 76° apart. In between, the strongest absorption falls back to 0.64 per μm, at 5.23 eV.", "Up to 12 eV, the mean ε₂, smoothed by 0.1 eV, has peaks of 3.4 at 7.4 eV, 3.3 at 8.0 eV, 3.3 at 11.0 eV and 2.9 at 11.8 eV.", "The remaining notes are on the crystal's structure and ground state.", "Without a U, the gap in r²SCAN of a compound with moments on an open d shell can be several times too narrow."]}, "run_times": {"this_property": ["HSE06 single point with band energies (24 atoms, 30 k-points, bands at 9 k-points, spin-polarised): 50 s on 16 vCPUs (AMD EPYC).", "r²SCAN single point with independent-particle optics (24 atoms, 120 k-points, 188 bands, k·p interpolation between the k-points, spin-polarised): 81 s on 16 vCPUs (AMD EPYC).", "r²SCAN single point with independent-particle optics (24 atoms, 120 k-points, 1 k-point for the optics, 49 empty bands, spin-polarised): 36 s on 16 vCPUs (AMD EPYC).", "Together these used 45 vCPU-minutes."]}}